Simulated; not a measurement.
{"formula": "CaGeO3", "space_group": "R-3", "property": "band gap under pressure", "method": {"name": "r²SCAN, from cells of slightly less and more volume with the shape and atoms relaxed, at 0 K", "program": "dft", "known_error": "In our tests of r²SCAN on nine mostly stiff crystals without moments, the gap's dE/d ln V was on average 1.0 eV from the measured one and its dE/dP 7 meV per GPa, though a soft crystal's error per GPa can be many times that."}, "notes": ["The remaining notes are on the crystal's structure and ground state.", "The gap in r²SCAN is typically 20 to 30% too narrow, by our tests."], "structure": {"cell": {"a": 5.146, "c": 15.143}, "sites": [["Ca", "6c", 0, 0, 0.1352], ["Ge", "6c", 0, 0, 0.3408], ["O", "18f", 0.0098, 0.398, 0.9287]], "relaxed_in": "r²SCAN", "starting_structure": "a calculated one from the Open Quantum Materials Database"}, "values": {"gap_slope_with_pressure_meV_per_GPa": 56.8, "gap_slope_with_log_volume_eV": -8.85, "least_direct_gap_slope_with_log_volume_eV": -9.7, "hydrostatic_bulk_modulus_GPa": 156}, "measured": ["Measured on CaGeO3 (GdFeO3-type perovskite, Pnma): bulk modulus 194 GPa (isothermal, from high-pressure compression).", "Measured on CaGeO3 (orthorhombic GdFeO3-type perovskite, Pnma): bulk modulus 198 GPa (ceramic, ultrasonic measurement)."], "ground_state": {"method": "r²SCAN", "program": "dft", "energy_above_hull_meV_per_atom": 83, "band_gap_eV": 4.7, "magnetic_order": "none"}, "notes_on_the_results": {"notes": ["With 2% less and more volume (steps of 0.02 in ln V), and the shape and atoms relaxed, the pressure changes by +3.26 and −2.98 GPa, which is a bulk modulus of 156 GPa. Each 1% of volume changes a by 0.26% and c by 0.48%.", "The r²SCAN gap changes by +178 meV when squeezed and by −176 meV when stretched, so dE/d ln V is −8.85 eV and dE/dP is 56.8 meV per GPa.", "The least direct gap changes by +196 meV when squeezed and by −192 meV when stretched, so its dE/d ln V is −9.70 eV and its dE/dP is 62.2 meV per GPa.", "The remaining notes are on the crystal's structure and ground state.", "The crystal lies 83 meV per atom above another structure of this formula, one from the Materials Project in space group I4_1/a."]}, "run_times": {"this_property": ["r²SCAN relaxation in a fixed cell, 5 runs (10 atoms, 7×7×7 k-mesh): from 4 s (3 steps) to 10 s (2 steps) on 16 vCPUs, summing to 40 s.", "r²SCAN single point with band energies, 3 runs (10 atoms, 98 k-points, bands at 53 k-points): 12 to 17 s each on 4 vCPUs (Intel Xeon), summing to 45 s.", "Together these used 14 vCPU-minutes."]}}